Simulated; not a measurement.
{"formula": "Ca2ZnO3", "space_group": "Cmc2_1", "property": "electronic permittivity and Born charges", "method": {"name": "HSE06 perturbation theory, with the ions held, on the structure from r²SCAN", "program": "dft", "known_error": "In our tests of HSE06 on 19 crystals without moments, the electronic permittivity was typically 2% from the measured one, and at worst 35% too low."}, "notes": ["The indices and the reflectance, at normal incidence, hold well below the gap and above the vibrations, and the polarisability is by Clausius and Mossotti's relation. A single permittivity is a mean over directions, and the single index and the reflectance follow from the mean electronic permittivity. The principal indices are listed lowest first, and the birefringence is their spread.", "Tensors have x along a and y in the plane of a and b, and a Born tensor is that of the atom at its site's listed position, with a row for each direction of the field. An element's sites are numbered in the structure's order.", "The structure's stability wasn't tested in HSE06.", "The remaining notes are on the crystal's structure and ground state.", "The gap in r²SCAN is typically 20 to 30% too narrow, by our tests."], "structure": {"cell": {"a": 11.246, "b": 6.483, "c": 4.83}, "sites": [["Ca", "8b", 0.1601, 0.1772, 0], ["Zn", "4a", 0, 0.3382, 0.4701], ["O", "4a", 0, 0.3683, 0.051], ["O", "8b", 0.1536, 0.1766, 0.5095]], "relaxed_in": "r²SCAN", "starting_structure": "a calculated one from the Alexandria database"}, "values": {"electronic_permittivity": 3.18, "refractive_index": 1.78, "principal_refractive_indices": [1.772, 1.786, 1.793], "birefringence": 0.02, "reflectance_below_the_gap": 0.079, "electronic_polarisability_Å3_per_formula_unit": 8.85, "electronic_permittivity_tensor": [[3.19, 0, 0], [0, 3.14, 0], [0, 0, 3.21]], "born_charges_e": [{"site": "Ca", "mean": 2.2, "tensor": [[2.17, 0.01, -0.04], [-0.16, 2.12, 0.04], [-0.05, 0.04, 2.3]]}, {"site": "Zn", "mean": 2.0, "tensor": [[1.96, 0, 0], [0, 1.99, -0.01], [0, 0.04, 2.05]]}, {"site": "O1", "mean": -2.12, "tensor": [[-1.92, 0, 0], [0, -2.18, 0.06], [0, 0.11, -2.27]]}, {"site": "O2", "mean": -2.14, "tensor": [[-2.2, 0.07, -0.04], [0.19, -2.02, 0.02], [-0.08, 0.04, -2.19]]}]}, "ground_state": {"method": "r²SCAN", "program": "dft", "energy_above_hull_meV_per_atom": 100, "magnetic_order": "none"}, "notes_on_the_results": {"notes": ["The field's first k-mesh was too coarse, so HSE06's response is from a finer one."]}, "run_times": {"this_property": ["HSE06 single point (12 atoms, 16 k-points): 17 s on 16 vCPUs (AMD EPYC).", "HSE06 DFPT permittivity and Born charges with their ground state, 2 runs (12 atoms): 5.3 min (16 k-points) and 7.9 min (48 k-points) on 16 vCPUs (AMD EPYC).", "Together these used 3.6 vCPU-hours."]}}